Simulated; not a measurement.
{"formula": "Se2Br2", "space_group": "Aea2", "property": "electric field gradients and quadrupole couplings", "method": {"name": "r²SCAN+rVV10", "program": "dft", "known_error": "In our tests on 74 crystals, 83 quadrupole couplings of various elements lay typically 10% from the measured ones, and within 25% four times in five, though small ones can be far off."}, "notes": ["The gradients are for atoms at rest. Vzz is the tensor's principal value of largest size. A coupling is the size of eQVzz/h, for the isotope's tabulated quadrupole moment Q (Stone, IAEA, INDC(NDS)-0833, 2021)."], "caution": "The crystal's structure or ground state is in some doubt; see the notes after the results.", "values": {"sites": {"Se": {"Vzz_1e21_V_per_m2": -61.1, "asymmetry": 0.54}, "Br": {"Vzz_1e21_V_per_m2": 68.6, "asymmetry": 0.14, "Vzz_axis": "towards a neighbouring Se", "isotope": "79Br", "quadrupole_coupling_size_MHz": 512, "highest_NQR_line_MHz": 257}}}, "structure": {"cell": {"a": 14.528, "b": 6.495, "c": 5.071}, "sites": [["Se", "8b", 0.0508, 0.132, 0], ["Br", "8b", 0.1684, 0.065, 0.3233]], "relaxed_in": "r²SCAN+rVV10", "starting_structure": "a measured one from the Crystallography Open Database"}, "ground_state": {"method": "r²SCAN+rVV10", "program": "dft", "energy_above_hull_meV_per_atom": 1, "magnetic_order": "none"}, "notes_on_the_results": {"notes": ["Among the atoms of Br, Vzz lies along 4 different directions.", "By Löwdin's projections, Br's p orbital along the axis of Vzz holds 1.30 electrons, and the two across it 1.93 each on average. These counts move charge from anions to cations, so they compare only between sites with like neighbours, and to about 0.03 electron. In our tests such counts followed large changes of a gradient, but not always those of about 10%.", "The remaining notes are on the crystal's structure and ground state.", "Its volume ends 5% smaller than in the measured structure from which it began. The calculation leaves out thermal and zero-point expansion.", "In our tests on crystals of molecules, so narrow a gap in r²SCAN+rVV10 was typically 25 to 40% narrower than HSE06's, which may itself be too narrow."]}, "run_times": {"this_property": ["r²SCAN+rVV10 single point with electric field gradients (8 atoms, 216 k-points): 26 s on 4 vCPUs (AMD EPYC).", "r²SCAN+rVV10 single point (8 atoms, 216 k-points): 34 s on 4 vCPUs (AMD EPYC).", "Together these used 4.0 vCPU-minutes."]}}